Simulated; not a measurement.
{"formula": "Cs2KLuF6", "space_group": "Fm-3m", "property": "spin–orbit splittings at the band edges", "method": {"name": "r²SCAN with spin–orbit coupling", "program": "dft", "known_error": "In our tests on 11 semiconductors with no atom heavier than tellurium, r²SCAN's split-off energies were typically 5% under the measured ones (in Carrier and Wei, arXiv:cond-mat/0403409), while its gaps are usually too narrow, and its spin splittings have had only one test against measurement (Sakano et al., arXiv:1205.3005)."}, "notes": ["The bands, and so the gap, were made self-consistent with spin–orbit coupling, with no atom moved.", "The crystal has an inversion, which with time reversal keeps every level twofold, so no band's spins are split.", "r²SCAN puts lutetium's filled 4f level too high, so it may form the valence top here or mix into it, where a real crystal's doesn't.", "The remaining notes are on the crystal's structure and ground state.", "r²SCAN puts Lu's filled 4f levels above fluorine's 2p band, so a fluoride's gap can be too narrow in r²SCAN. In our tests two Lu fluorides' gaps lay 1.2 to 1.3 eV under those with Y in place of Lu, against 0.2 to 0.3 in HSE06.", "The gap of a halide in r²SCAN is typically 25 to 35% too narrow, by our tests."], "caution": "Some of these results are doubtful; see the notes after them.", "structure": {"cell": {"a": 9.364}, "sites": [["Cs", "8c", 0.25, 0.25, 0.25], ["K", "4a", 0, 0, 0], ["Lu", "4b", 0.5, 0.5, 0.5], ["F", "24e", 0.2728, 0, 0]], "relaxed_in": "r²SCAN", "starting_structure": "a guess, made by putting other elements into another crystal's structure, and relaxing or resizing it with learned potentials"}, "values": {"r²SCAN_gap_without_the_coupling_eV": 6.33, "r²SCAN_gap_with_the_coupling_eV": 5.69, "valence_top_at": "Γ", "conduction_bottom_at": "Γ", "valence_spin_splitting_meV": 0, "valence_spin_splitting_coefficient_α_eV_Å": 0, "conduction_spin_splitting_meV": 0, "conduction_spin_splitting_coefficient_α_eV_Å": 0}, "ground_state": {"method": "r²SCAN", "program": "dft", "energy_above_hull_meV_per_atom": 0, "magnetic_order": "none"}, "notes_on_the_results": {"notes": ["Without the coupling, the valence edge at Γ is a threefold level. With it, the second pair of levels there lies 105 meV lower than the first, and the third 105 meV lower. The closest fit to one threefold level has a split-off energy of 105 meV, with the reverse of the coupling's sign in p orbitals. That doesn't count as a value, since without the coupling another level lies only 283 meV beyond it, and may be among those pairs.", "Without the coupling, the conduction edge isn't a threefold level that lies clear of the other bands, so it gets no split-off energy."]}, "run_times": {"this_property": ["r²SCAN+SOC single point with band energies (10 atoms, 4×4×4 k-mesh, with a search for the band edges over many further k-points): 6 s on 16 vCPUs (Intel Xeon)."]}}